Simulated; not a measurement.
{"formula": "AlSCl7", "space_group": "Pc", "property": "relaxed structure and formation energy", "method": {"name": "r²SCAN+rVV10", "program": "dft", "known_error": "On crystals of molecules or chains in our tests, it missed measured formation enthalpies by 0.07 eV per atom and volumes by 3% on average. Its competing phases and elements may have used any of our builds. Put on one zero, their energies agreed within 0.13 meV per atom in nine of ten, but about one magnetic run in fifty ended in another state."}, "notes": ["The hull is built from a list of measured and predicted phases of these elements, in the same method. Most of those were relaxed by a learned potential and then loosely by DFT, which in a few left the potential's cell as it was.", "The cohesive energy is relative to free atoms, and not to free molecules.", "A label such as Cl1 counts that element's sites, in the structure's order.", "The formation energy is relative to fcc Al, orthorhombic S₈ and Cl₂ molecules.", "In a crystal of molecules, the gap in r²SCAN+rVV10 was typically 35 to 45% narrower than by G₀W₀ in our tests."], "values": {"formation_energy_eV_per_atom": -1.05, "energy_above_hull_meV_per_atom": 0, "cohesive_energy_eV_per_atom": 2.83, "band_gap_eV": 3.12, "gap_is_direct": false, "least_direct_gap_eV": 3.14, "density_g_per_cm3": 2.08, "volume_Å3_per_atom": 27.25, "magnetic_order": "none", "dimensions_of_bonding": 0, "is_polar": true, "nearest_neighbours_Å": {"S–Cl": 2.01, "Al–Cl": 2.13}, "neighbours": {"Al": "4 Cl (1 at 2.13, 2 at 2.15 and 1 at 2.16 Å) [AlCl₄ tetrahedron]", "S": "3 Cl at 2.01 Å", "Cl1, Cl3 and Cl4": "1 S at 2.01 Å", "Cl2, Cl5, Cl6 and Cl7": "1 Al at 2.13 to 2.16 Å"}, "lowest_mixture_of_other_formulas": [{"formula": "SCl4", "space_group": "C2/c", "share_of_atoms": 0.556, "formation_energy_eV_per_atom": -0.347, "structure_is_by_analogy": true}, {"formula": "AlCl3", "space_group": "C2/m", "share_of_atoms": 0.444, "formation_energy_eV_per_atom": -1.856, "structure_is_from": "the Materials Project"}], "energy_above_that_mixture_meV_per_atom": -33}, "structure": {"cell": {"a": 6.55, "b": 6.236, "c": 12.292, "beta": 102.38}, "sites": [["Al", "2a", 0, 0.0054, 0], ["S", "2a", 0.3429, 0.4179, 0.1602], ["Cl", "2a", 0.2744, 0.3763, 0.7729], ["Cl", "2a", 0.3106, 0.0788, 0.9778], ["Cl", "2a", 0.5152, 0.1991, 0.2594], ["Cl", "2a", 0.565, 0.426, 0.6005], ["Cl", "2a", 0.7739, 0.1606, 0.8736], ["Cl", "2a", 0.9739, 0.1225, 0.1609], ["Cl", "2a", 0.9635, 0.3364, 0.4913]], "relaxed_in": "r²SCAN+rVV10", "before_relaxation": {"source": "a calculated one from the Materials Project", "space_group": "Pc", "cell": {"a": 6.451, "b": 6.274, "c": 13.28, "beta": 102.82}, "sites": [["Al", "2a", 0, 0.0101, 0], ["S", "2a", 0.3307, 0.4293, 0.1679], ["Cl", "2a", 0.2415, 0.3798, 0.771], ["Cl", "2a", 0.3163, 0.1028, 0.9903], ["Cl", "2a", 0.5042, 0.2123, 0.2604], ["Cl", "2a", 0.5556, 0.4019, 0.6222], ["Cl", "2a", 0.7788, 0.1445, 0.8719], ["Cl", "2a", 0.9435, 0.1266, 0.1437], ["Cl", "2a", 0.9756, 0.3311, 0.4981]]}}, "notes_on_the_results": {"notes": ["DFT reaches this structure both by itself and after a learned potential has taken the relaxation's first steps. No distortion of lower symmetry was looked for, except any that an order of spins or orbitals brings, so the crystal may be unstable against one.", "The strongest bonds, judged by their lengths, form separate AlCl₄ and SCl₃ groups, and the shortest contact between those is Cl–Cl at 2.98 Å.", "Another structure of this formula, one built by analogy with a form of AlSeCl₇, in space group P1, lies 4 meV per atom above the crystal, which counts as a tie, and its volume is about 5% smaller.", "No moments survive from a start with parallel spins.", "The band gap is indirect, from a point near k = (0, 0.33, 0) to a point near k = (0.5, 0.2, 0). The least direct gap lies at the zone-boundary point k = (0.5, 0.5, 0). Here k is in the reciprocal axes of the conventional cell."]}, "run_times": {"relaxation_and_ground_state": ["The learned potential PET-MAD, first guess at the structure, which DFT may not use (18 atoms): 13 s on 4 vCPUs (Intel Xeon).", "r²SCAN+rVV10 single point, 2 runs (18 atoms, 24 k-points, spin-polarised): 10 to 11 s each on 16 vCPUs (AMD EPYC).", "r²SCAN+rVV10 relaxation, 4 runs (18 atoms): from 8 s (12 k-points, 2 steps) to 23 s (24 k-points, 10 steps) on 16 vCPUs (AMD EPYC), summing to 61 s.", "r²SCAN+rVV10 single point with band energies, 2 runs (18 atoms, 24 k-points): 11 s (bands at 33 k-points) and 23 s (bands at 72 k-points) on 16 vCPUs (AMD EPYC).", "Together these used 32 vCPU-minutes."]}}